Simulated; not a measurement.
{"material": "amorphous SiO₂/largely crystalline HfO₂ with an oxide layer of 75% Y and 25% Tl", "family": "dipole layers between amorphous silica and largely crystalline hafnia", "design": {"dopant": "Tl", "codopant": "Y", "share": 75}, "added_cations_1e14_per_cm2": {"Tl": 1.81, "Y": 5.44}, "method": "Learned potentials made this structure. NEP89 quenched the two films, and PET-MAD relaxed them, and then, with every mass set to 25 u, melted the middle of the stack at 5000 K, held it at 3200 K for 4.5 ps, cooled it to 1400 K in 9 ps and then to 100 K, and relaxed it. r²SCAN at 500 eV (PAW, Γ point, dipole correction) then relaxed it for up to 12 steps, towards 0.12 eV/Å. Atoms tagged 0 stayed where the potentials put them, and those tagged 2 moved as one body. The undoped stacks' and crystalline oxides' values were calculated beforehand in the DFT code, with the same PAW files. A threshold shift is the vacuum step of a blank, which is the same stack with a layer of HfO₂, less this stack's.", "check_against_measurements": "This method missed its check: for six elements, differences between mean shifts were 0.32 V off, where 0.25 was allowed and predicting no change gives 0.44. That supports a large change's direction, and not its size. The other quantities are unchecked. No measured shift was compared for Tl. Measured with Y alone, in other stacks: −0.14 V for 0.1 nm of its oxide, and −0.22 V for 0.7 nm (Zheng et al., IEEE Transactions on Electron Devices, 2022).", "limits": "There is no silicon channel, gate metal or fixed charge, and the layer was put at the interface by hand. The potentials have no explicit long-range electrostatics. PET-MAD's energies favour large dipoles more than r²SCAN's do, so it probably exaggerates differences between layers. The slab's free faces can set its gap. The melt's height is fixed by an assumed volume for each oxide, which the added thickness mostly repeats.", "note": "This is one small glass. Its step scatters from glass to glass by 0.6 to 1.2 V, depending on the layer, so only the mean of many is a prediction. A state's shares are as the DFT code divides it among the atoms, and another division would give other shares.", "zero_of_the_shifts": "The blank only adds HfO₂ to HfO₂, which should shift nothing, yet its vacuum step lies 0.26 ± 0.05 V from that of the stack with no layer, for an unknown cause. So the zero of these shifts is unsure by about that much, and those from the blank were mostly more negative than the measured ones.", "threshold_shift_of_all_cells_V": {"mean": -0.614, "standard_error": 0.071, "cells": 126, "mean_from_the_stack_with_no_layer": -0.345}, "r2SCAN": {"vacuum_step_hafnia_less_silica_eV": -1.176, "slab_gap_eV": 4.113, "highest_filled_state_shares": {"O": 0.69, "Si": 0.01, "Hf": 0.03, "Y": 0.01, "Tl": 0.26}, "lowest_empty_state_shares": {"O": 0.37, "Si": 0.02, "Hf": 0.05, "Y": 0.21, "Tl": 0.35}, "threshold_shift_V": -0.206, "largest_force_left_eV_per_angstrom": 0.837, "dopants": {"Tl": {"effective_coordination_number": 3.11, "oxygen_bond_angstrom": 2.603, "share_of_its_oxygens_on_Si": 0.67, "share_of_its_oxygens_on_Hf": 0.44}, "Y": {"effective_coordination_number": 5.13, "oxygen_bond_angstrom": 2.26, "share_of_its_oxygens_on_Si": 0.54, "share_of_its_oxygens_on_Hf": 0.5}}, "Si_O_Si_bridges": 42, "oxygens_on_one_Si": 12, "O_O_bonds": 0}, "structure_from_the_learned_potentials": {"cell_angstrom": [10.5, 10.5, 29.0], "elements": "O O O O O O O O Si O Si O O O Si O Si O O Si O Si O O Si Si Si O O O Si O O O Si O Si O O O Si O O O O O O O O Si Si Si Si O Si O O O O Si O O Si O Si O Si O O O Si Si Hf O O Hf Hf O O O O Hf O O O O O Hf O Hf O O O O Hf O O Hf O Hf O Hf O O O O O O Hf O O O O Hf Hf Hf O Hf O O Hf O O O Hf O Hf O O O Hf Hf O O Hf O Hf O O O Hf O Hf O Y Y Tl O O Tl Y O Y O O O O O Y O Y O", "tags": "001010101101101100101000000111100101010101101000101000101111001110101011212122221212212111121121211212122211222212112122112122122122112111121211111111111111111111", "positions_angstrom": [[5.346, 7.885, 5.423], [6.791, 5.822, 5.824], [7.712, 1.789, 10.076], [0.037, 2.566, 6.639], [7.172, 4.885, 13.546], [3.437, 4.273, 8.058], [4.43, 5.984, 14.392], [1.665, 0.792, 5.671], [3.07, 9.722, 10.579], [0.07, 1.109, 11.568], [1.586, 2.216, 6.433], [7.242, 5.163, 9.814], [1.849, 0.06, 9.902], [2.336, 8.826, 7.17], [8.473, 0.62, 9.205], [1.592, 2.749, 9.896], [7.77, 0.373, 6.272], [4.191, 5.452, 5.8], [8.355, 2.292, 12.577], [1.474, 7.513, 7.646], [5.797, 2.354, 11.843], [8.383, 5.905, 6.093], [7.542, 0.557, 7.868], [5.347, 9.317, 7.62], [9.937, 8.491, 5.883], [5.214, 8.133, 8.734], [2.143, 9.734, 5.809], [0.217, 3.564, 12.078], [5.264, 5.865, 11.5], [4.045, 8.826, 9.644], [0.781, 1.3, 10.067], [5.153, 6.782, 7.819], [8.458, 3.424, 7.959], [3.45, 2.946, 12.352], [2.932, 2.97, 8.873], [3.921, 0.362, 11.42], [5.375, 6.476, 6.222], [9.647, 5.661, 12.711], [8.534, 5.994, 7.719], [2.4, 8.51, 11.489], [9.028, 3.075, 6.461], [8.446, 9.775, 10.032], [9.746, 4.888, 9.947], [8.937, 9.77, 5.973], [1.304, 5.931, 11.361], [9.098, 7.178, 5.347], [3.725, 9.862, 5.368], [1.899, 6.135, 6.866], [10.046, 1.112, 9.012], [8.52, 4.809, 8.829], [6.553, 6.35, 10.701], [2.922, 4.879, 6.627], [5.168, 9.394, 5.991], [10.449, 7.977, 7.338], [8.137, 6.085, 13.228], [0.84, 8.941, 5.104], [6.34, 7.711, 9.822], [10.346, 1.935, 14.183], [10.329, 8.083, 11.198], [10.025, 2.229, 12.668], [6.382, 10.398, 5.558], [2.355, 1.893, 7.82], [1.242, 7.502, 10.819], [4.169, 2.447, 9.77], [7.239, 1.61, 11.582], [8.192, 1.866, 5.764], [4.206, 2.001, 11.347], [2.261, 3.598, 5.836], [1.622, 7.341, 9.236], [8.988, 4.465, 5.609], [10.464, 4.998, 11.418], [3.682, 6.039, 15.846], [4.007, 2.398, 23.47], [6.956, 0.163, 12.225], [2.718, 4.151, 23.84], [5.616, 7.747, 18.401], [1.342, 4.15, 22.371], [0.22, 9.4, 22.074], [7.999, 5.893, 21.88], [7.994, 9.395, 21.879], [7.39, 4.136, 20.123], [4.004, 9.398, 23.471], [1.83, 5.942, 18.248], [5.473, 5.899, 22.073], [5.158, 7.648, 23.892], [9.303, 0.56, 19.804], [2.746, 9.398, 21.888], [2.915, 2.526, 19.653], [6.682, 0.653, 20.145], [0.581, 4.258, 18.162], [5.225, 2.764, 14.861], [7.964, 7.647, 23.832], [2.182, 0.63, 20.121], [6.776, 7.706, 20.254], [1.341, 7.651, 22.372], [9.709, 2.83, 18.329], [2.713, 0.648, 23.842], [2.85, 9.256, 19.721], [1.581, 7.635, 20.3], [4.01, 5.898, 23.468], [9.808, 5.596, 18.971], [6.593, 4.15, 22.366], [1.748, 8.921, 18.054], [10.404, 7.651, 23.896], [5.16, 4.149, 23.893], [2.716, 7.651, 23.844], [4.344, 1.948, 18.235], [0.24, 4.354, 16.175], [9.252, 9.398, 23.463], [2.75, 5.902, 21.887], [0.222, 2.401, 22.074], [5.468, 9.4, 22.076], [4.113, 4.157, 19.814], [9.254, 2.399, 23.464], [5.843, 0.562, 18.056], [0.397, 7.413, 18.569], [5.156, 0.65, 23.895], [3.809, 2.396, 16.307], [7.962, 0.651, 23.828], [10.403, 0.649, 23.892], [9.259, 8.889, 15.554], [7.061, 9.307, 18.026], [7.965, 4.152, 23.841], [6.947, 6.258, 18.111], [6.586, 0.65, 22.363], [7.996, 2.407, 21.88], [8.129, 9.539, 19.816], [0.225, 5.901, 22.079], [10.407, 4.148, 23.894], [10.375, 10.267, 16.457], [1.339, 0.65, 22.37], [9.254, 5.897, 23.466], [1.524, 4.07, 20.18], [7.234, 1.964, 17.866], [6.588, 7.65, 22.362], [7.989, 9.933, 14.505], [3.03, 5.749, 19.865], [3.497, 4.456, 16.261], [4.13, 7.394, 19.738], [2.748, 2.396, 21.888], [8.022, 6.021, 19.742], [5.47, 2.4, 22.075], [8.22, 2.265, 19.567], [10.073, 7.354, 16.734], [8.662, 9.104, 11.98], [0.33, 1.889, 16.253], [7.338, 4.399, 16.422], [5.245, 0.513, 16.139], [2.388, 1.079, 15.755], [4.71, 7.912, 13.031], [1.86, 9.352, 15.915], [4.532, 6.958, 16.903], [6.448, 0.924, 14.393], [1.945, 2.735, 17.848], [4.494, 9.609, 18.652], [2.303, 6.92, 15.536], [9.305, 7.944, 19.635], [8.554, 7.061, 14.451], [0.316, 6.191, 14.974], [7.579, 6.994, 11.916], [5.041, 4.297, 13.182], [0.339, 8.57, 14.449]]}, "structure_after_r2SCAN": {"cell_angstrom": [10.5, 10.5, 29.0], "elements": "O O O O O O O O Si O Si O O O Si O Si O O Si O Si O O Si Si Si O O O Si O O O Si O Si O O O Si O O O O O O O O Si Si Si Si O Si O O O O Si O O Si O Si O Si O O O Si Si Hf O O Hf Hf O O O O Hf O O O O O Hf O Hf O O O O Hf O O Hf O Hf O Hf O O O O O O Hf O O O O Hf Hf Hf O Hf O O Hf O O O Hf O Hf O O O Hf Hf O O Hf O Hf O O O Hf O Hf O Y Y Tl O O Tl Y O Y O O O O O Y O Y O", "tags": "001010101101101100101000000111100101010101101000101000101111001110101011212122221212212111121121211212122211222212112122112122122122112111121211111111111111111111", "positions_angstrom": [[5.346, 7.885, 5.423], [6.791, 5.822, 5.824], [7.832, 1.773, 10.03], [0.037, 2.566, 6.639], [7.322, 4.617, 13.3], [3.437, 4.273, 8.058], [5.12, 5.915, 14.408], [1.665, 0.792, 5.671], [3.072, 9.692, 10.54], [0.09, 1.137, 11.438], [1.586, 2.216, 6.433], [7.267, 5.14, 9.82], [1.886, 0.064, 9.85], [2.336, 8.826, 7.17], [8.529, 0.588, 9.152], [1.564, 2.782, 9.86], [7.77, 0.373, 6.272], [4.191, 5.452, 5.8], [8.42, 2.395, 12.442], [1.474, 7.513, 7.646], [5.842, 2.378, 11.602], [8.383, 5.905, 6.093], [7.542, 0.557, 7.868], [5.347, 9.317, 7.62], [9.937, 8.491, 5.883], [5.214, 8.133, 8.734], [2.143, 9.734, 5.809], [0.337, 3.57, 12.193], [5.23, 5.707, 11.462], [3.999, 8.76, 9.599], [0.814, 1.292, 9.955], [5.153, 6.782, 7.819], [8.458, 3.424, 7.959], [3.513, 2.765, 12.426], [2.932, 2.97, 8.873], [3.996, 0.275, 11.346], [5.375, 6.476, 6.222], [9.686, 5.648, 12.554], [8.534, 5.994, 7.719], [2.357, 8.514, 11.458], [9.028, 3.075, 6.461], [8.445, 9.725, 9.92], [9.799, 4.788, 9.897], [8.937, 9.77, 5.973], [1.372, 5.876, 11.345], [9.098, 7.178, 5.347], [3.725, 9.862, 5.368], [1.899, 6.135, 6.866], [10.098, 1.052, 8.901], [8.52, 4.809, 8.829], [6.503, 6.275, 10.709], [2.922, 4.879, 6.627], [5.168, 9.394, 5.991], [10.449, 7.977, 7.338], [8.177, 5.91, 13.15], [0.84, 8.941, 5.104], [6.297, 7.668, 9.865], [10.148, 1.612, 14.051], [10.308, 7.966, 11.05], [10.059, 2.191, 12.561], [6.382, 10.398, 5.558], [2.355, 1.893, 7.82], [1.263, 7.456, 10.784], [4.126, 2.406, 9.764], [7.281, 1.673, 11.506], [8.192, 1.866, 5.764], [4.25, 1.909, 11.319], [2.261, 3.598, 5.836], [1.664, 7.284, 9.215], [8.988, 4.465, 5.609], [10.534, 4.933, 11.344], [4.102, 5.565, 15.621], [4.798, 1.872, 22.862], [7.166, 0.256, 12.258], [3.509, 3.625, 23.232], [6.293, 7.19, 17.967], [2.133, 3.624, 21.762], [1.01, 8.874, 21.465], [8.79, 5.367, 21.271], [8.785, 8.869, 21.27], [8.098, 3.579, 19.498], [4.795, 8.872, 22.862], [2.498, 5.415, 17.68], [6.264, 5.373, 21.464], [5.949, 7.122, 23.283], [10.01, 0.049, 19.21], [3.537, 8.872, 21.279], [3.668, 2.046, 19.104], [7.397, 0.12, 19.494], [1.311, 3.742, 17.619], [5.827, 2.38, 14.529], [8.755, 7.121, 23.223], [2.947, 0.12, 19.537], [7.534, 7.193, 19.654], [2.132, 7.125, 21.763], [10.435, 2.285, 17.782], [3.504, 0.122, 23.233], [3.569, 8.742, 19.123], [2.356, 7.109, 19.701], [4.8, 5.372, 22.86], [10.535, 5.041, 18.474], [7.384, 3.624, 21.757], [2.379, 8.435, 17.507], [11.195, 7.125, 23.287], [5.951, 3.623, 23.284], [3.507, 7.125, 23.235], [5.058, 1.425, 17.698], [0.834, 3.891, 15.691], [10.043, 8.872, 22.854], [3.54, 5.376, 21.278], [1.013, 1.874, 21.466], [6.259, 8.874, 21.467], [4.882, 3.681, 19.189], [10.045, 1.873, 22.855], [6.491, 0.015, 17.456], [1.105, 6.881, 18.044], [5.946, 0.124, 23.286], [4.332, 1.784, 15.773], [8.753, 0.125, 23.219], [11.194, 0.123, 23.283], [9.534, 8.378, 15.34], [7.823, 8.724, 17.357], [8.756, 3.626, 23.232], [7.675, 5.773, 17.532], [7.376, 0.124, 21.754], [8.787, 1.881, 21.271], [8.879, 9.006, 19.203], [1.016, 5.375, 21.47], [11.198, 3.622, 23.285], [10.795, 9.781, 16.071], [2.13, 0.124, 21.761], [10.045, 5.371, 22.857], [2.319, 3.585, 19.598], [8.041, 1.25, 17.074], [7.379, 7.124, 21.753], [8.537, 9.51, 14.102], [3.855, 5.311, 19.192], [3.886, 3.916, 15.494], [4.933, 7.008, 19.496], [3.538, 1.87, 21.28], [8.76, 5.47, 19.162], [6.261, 1.874, 21.466], [8.884, 1.707, 18.913], [10.615, 6.844, 16.339], [8.619, 8.948, 11.83], [0.818, 1.368, 15.855], [7.834, 4.079, 15.867], [5.828, 0.087, 15.592], [2.836, 0.54, 15.18], [4.758, 7.793, 12.962], [2.199, 8.846, 15.349], [4.849, 6.014, 17.061], [7.551, 0.946, 14.444], [2.66, 2.196, 17.292], [5.186, 8.999, 17.946], [2.785, 6.508, 15.191], [10.041, 7.412, 19.141], [8.575, 6.665, 14.506], [0.776, 5.762, 14.526], [7.511, 6.899, 11.953], [5.18, 4.078, 13.201], [0.595, 7.981, 14.129]]}, "run_times": ["melt and quench of 2 cells with the learned potential PET-MAD, 64 runs (162 atoms): 1,993 to 5,493 s each on 4 vCPUs (AMD EPYC, Intel Xeon).", "r²SCAN relaxation, 126 runs (162 atoms): 98 to 1,571 s each on 16 vCPUs (AMD EPYC, Intel Xeon).", "HSE06 single point, 3 runs (162 atoms): 834 to 1,563 s each on 16 vCPUs (Intel Xeon)."]}